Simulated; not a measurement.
{"formula": "CuSc5Se8", "space_group": "F-43m", "property": "orbital make-up of the electronic states", "method": {"name": "r²SCAN, with Löwdin's projections of the states", "program": "our DFT code", "known_error": "In our tests on 61 crystals, our DFT code and VASP agreed within 0.05 eV on a centre and 1 point on a share nine times in ten, but another choice of orbitals often changes a share by 10 to 60% of itself, and typically moves a centre by 0.1 eV, or by 0.3 for an early metal's d and 0.7 for a metal's p."}, "notes": ["Our DFT code projects the states on free atoms' orbitals, made orthogonal by Löwdin's method, and our own script averages over energy, so counts and shares are approximate.", "A shell's centre is the mean energy of the middle 80% of its filled states, over all its element's atoms, and its marks are the means around their 10% and 90% points. Its count includes its share of the bonds, so a formally empty shell has one too.", "Energies are from the valence-band top, and states are counted down to −12 eV, or −17 for Sc 3d and Se 4p. A shell may have gaps between its marks, so its centre is a mean and needn't be a level. Weight in a distant band can pull a mark far out, and the centre too.", "The shares of the highest filled and the lowest empty state are means over any states that are degenerate with them. Those within 0.3 eV can differ, since a flatter band nearby can outweigh that state.", "The rest of the states lies in shells that aren't named, such as most elements' outer s, or in no orbital, as between the atoms. Most metals' empty p shells aren't projected on, so their neighbours' counts and shares take in part of that weight.", "The d shell of Sc is wide enough to take in part of the neighbours' states, so its weight in the filled states can be too high.", "These states are calculated without spin–orbit coupling, which would split Se 4p.", "The remaining notes are on the crystal's structure and ground state.", "r²SCAN puts Cu's and Ag's filled d levels too high, so such a compound's gap is typically 0.6 to 1.1 eV too narrow, and can close."], "structure": {"cell": {"a": 11.087}, "sites": [["Cu", "4a", 0, 0, 0], ["Sc", "4c", 0.25, 0.25, 0.25], ["Sc", "16e", 0.6307, 0.6307, 0.6307], ["Se", "16e", 0.3832, 0.3832, 0.3832], ["Se", "16e", 0.8719, 0.8719, 0.8719]], "relaxed_in": "r²SCAN", "starting_structure": "a calculated one from the Alexandria database"}, "values": {"filled_shells": {"Cu 3d": {"electrons_per_atom": 9.8, "centre_eV": -1.07, "lower_mark_eV": -2.8, "upper_mark_eV": -0.2}, "Sc 3d": {"electrons_per_atom": 1.6, "centre_eV": null, "lower_mark_eV": null, "upper_mark_eV": -1.0}, "Se 4p": {"electrons_per_atom": 4.8, "centre_eV": -2.57, "lower_mark_eV": -4.1, "upper_mark_eV": -1.1}}, "shares_within_0.3_eV_of_the_valence_band_top_percent": {"Cu 3d": 50, "Se 4p": 36, "Sc 3d": 10, "the rest": 4}, "shares_within_0.3_eV_of_the_conduction_band_bottom_percent": {"Sc 3d": 85, "Se 4p": 5, "Cu 3d": 1, "the rest": 10}, "shares_of_the_highest_filled_state_percent": {"Se 4p": 46, "Cu 3d": 38, "Sc 3d": 12, "the rest": 4}, "shares_of_the_lowest_empty_state_percent": {"Sc 3d": 74, "Se 4p": 3, "the rest": 22}}, "ground_state": {"method": "r²SCAN", "program": "our DFT code", "energy_above_hull_meV_per_atom": 49, "magnetic_order": "none"}, "notes_on_the_results": {"notes": ["Part of Sc 3d lies far down, among the s bands, which pull its lower mark down to −8.4 eV, and can pull its centre too, which comes out at −2.62 eV, so neither is given as a value."]}, "run_times": {"this_property": ["Our DFT code, r²SCAN single point with density of states (14 atoms, 4×4×4 k-mesh, 9×9×9 k-mesh for the density of states): 35 s on 16 vCPUs (Intel Xeon)."]}}